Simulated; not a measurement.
{"formula": "BiCuPdTe3", "space_group": "P2_12_12_1", "property": "refractive index and optical absorption", "method": {"name": "r²SCAN with spin–orbit coupling, by independent particles, with the shift that would give HSE06's gap without the coupling, and without excitons, local fields or phonons", "program": "dft", "known_error": "In our tests it missed 15 measured gaps of compounds of Tl, Pb or Bi by 0.4 eV on average, mostly too low, and eight refractive indices were 4% too high."}, "notes": ["Each transition is smeared by 0.1 eV, which limits how well an onset is placed.", "The onsets share the error of HSE06's gap. In our tests on nine compounds of Pd, Pt or Ir without moments, none an oxide, fluoride or chloride, HSE06 missed the measured gap by 0.3 eV on average, either way.", "The remaining notes are on the crystal's structure and ground state.", "The ground state's band edges weren't searched for again with spin–orbit coupling, so its gap with that may be too wide. The ground state's two gaps alone don't show whether spin–orbit coupling has inverted the bands.", "r²SCAN+rVV10 puts Cu's and Ag's filled d levels too high, so such a compound's gap is typically 0.6 to 1.1 eV too narrow, and can close.", "With spin–orbit coupling a gap in r²SCAN+rVV10 is usually too narrow, unless the bands are inverted, so it needn't be nearer the real one than the gap without."], "caution": "Some of these results are doubtful; see the notes after them.", "structure": {"cell": {"a": 5.265, "b": 8.481, "c": 14.437}, "sites": [["Bi", "4a", 0.1273, 0.1084, 0.141], ["Cu", "4a", 0.0365, 0.0989, 0.4429], ["Pd", "4a", 0.0011, 0.6425, 0.752], ["Te", "4a", 0.2286, 0.1541, 0.9114], ["Te", "4a", 0.2373, 0.64, 0.9144], ["Te", "4a", 0.2442, 0.6066, 0.2005]], "relaxed_in": "r²SCAN+rVV10", "starting_structure": "a calculated one from the Open Quantum Materials Database"}, "values": {"refractive_index_at_long_wavelengths": 5.52, "electronic_permittivity": 30.4, "refractive_index_at_589_nm": 3.82, "refractive_index_at_589_nm_by_polarisation": {"along a": 3.91, "along b": 3.77, "along c": 3.78}, "birefringence_at_long_wavelengths": 0.486, "birefringence_at_589_nm": 0.139, "abbe_number": null, "onset_of_direct_absorption_at_1_per_μm_eV": 0.67, "onset_above_band_gap_eV": 0.23, "onset_of_direct_absorption_at_10_per_μm_eV": 0.84, "direct_absorption_at_589_nm_per_μm": 74, "efficiency_of_an_ideal_solar_cell_0.5_μm_thick_by_direct_absorption_percent": 10.6}, "ground_state": {"method": "r²SCAN+rVV10", "program": "dft", "energy_above_hull_meV_per_atom": 41, "magnetic_order": "none"}, "notes_on_the_results": {"notes": ["Every transition is moved up by 0.33 eV, which without the coupling would make the least direct gap 0.90 eV, as in HSE06. The coupling narrows r²SCAN's least direct gap by 0.23 eV, to 0.35 eV, which the shift makes 0.67 eV. It narrows r²SCAN's band gap by 0.21 eV, and the same change turns the 0.65 eV in HSE06 into 0.44 eV.", "Up to 8 eV, the mean ε₂, smoothed by 0.1 eV, has a peak of 34 at 1.2 eV.", "Light of 589 nm lies above the direct gap, so the index there is the real part of a complex one, which we haven't tested and which can change fast with the wavelength. The mean index doesn't rise from 656 nm to 486, where it is 4.37 and 2.86, so it has no Abbe number.", "Sunlight (AM1.5G) offers 66.8 mA/cm² above the band gap of 0.44 eV, of which a film 500 nm thick on a mirror, with no reflection at its front, absorbs 60.9 by direct transitions. With only the radiative loss of a perfect absorber with that gap, a film's efficiency would be 10.6%.", "Without the coupling, by the same functional and shift, absorption would reach 1 per μm at 0.90 eV, which is 0.25 eV above its band gap of 0.65 eV; at 589 nm the absorption would be 77 per μm and the index 4.15; a film's efficiency would be 18.0%.", "The coupling could be strong enough here to have inverted the bands, which this crystal's symmetry wouldn't show. If it has, this isn't an ordinary insulator's spectrum."]}, "run_times": {"this_property": ["r²SCAN single point (24 atoms, 16 k-points): 37 s on 4 vCPUs (Intel Xeon).", "r²SCAN single point (24 atoms, 60 k-points): 14 s on 16 vCPUs (AMD EPYC).", "r²SCAN single point with band energies, 5 runs (24 atoms, 40 k-points): from 22 s (bands at 24 k-points) to 1.9 min (bands at 73 k-points) on 16 vCPUs, summing to 5.6 min.", "HSE06 single point with band energies (24 atoms, 30 k-points, bands at 14 k-points): 1.8 min on 32 vCPUs (Intel Xeon).", "HSE06 single point (24 atoms, 30 k-points): 90 s on 32 vCPUs (Intel Xeon).", "r²SCAN+SOC single point with band energies (24 atoms, 30 k-points, with a search for the band edges over many further k-points): 2.2 min on 16 vCPUs (Intel Xeon).", "r²SCAN+SOC ground state and band symmetries (24 atoms, 48 k-points): 11 min on 16 vCPUs (AMD EPYC).", "r²SCAN+SOC single point with independent-particle optics (24 atoms, 48 k-points, 384-point k-mesh for the optics, 672 bands): 17 min on 16 vCPUs (AMD EPYC).", "r²SCAN single point with independent-particle optics, 2 runs (24 atoms, 336 bands): 48 s (60 k-points, 30-point k-mesh for the optics, k·p interpolation between the k-points) and 6.4 min (48 k-points, 384-point k-mesh for the optics) on 16 vCPUs.", "Together these used 13 vCPU-hours."]}}